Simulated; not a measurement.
{"formula": "Cs2LiSmBr6", "space_group": "Fm-3m", "property": "refractive index and optical absorption", "method": {"name": "r²SCAN+rVV10 by independent particles, moved to HSE06's gap, without excitons, local fields, phonons or spin–orbit coupling", "program": "our DFT code", "known_error": "We have no test with 4f electrons held in the core, and in our tests on 54 other crystals with direct gaps over 1.2 eV, it missed the refractive index measured below the gap by 3% on average."}, "notes": ["The 4f electrons of Sm are held in the core, so every transition from or to them is missing, and the real crystal can absorb light below these onsets.", "The onsets rest on HSE06's gap, which is too narrow in such halides, and leave out excitons, which lower a real edge and so take back part of that error. In our tests on five, that gap lay from 1.5 eV under the measured edge of absorption to 0.3 above it.", "The remaining notes are on the crystal's structure and ground state.", "Sm is calculated as trivalent, with its 4f electrons held in the core, so their moment and levels are left out. Its PAW file is pslibrary's, regenerated with an added f projector that was set by agreement with VASP.", "Sm's empty 4f level may really lie below the conduction band, and narrow the gap.", "The gap in r²SCAN+rVV10 is usually too narrow, unless a real 4f level lies inside it."], "structure": {"cell": {"a": 11.049}, "sites": [["Cs", "8c", 0.25, 0.25, 0.25], ["Li", "4a", 0, 0, 0], ["Sm", "4b", 0.5, 0.5, 0.5], ["Br", "24e", 0.2445, 0, 0]], "relaxed_in": "r²SCAN+rVV10", "starting_structure": "a calculated one from the Open Quantum Materials Database"}, "values": {"refractive_index_at_long_wavelengths": 1.81, "electronic_permittivity": 3.27, "refractive_index_at_589_nm": 1.85, "abbe_number": 31, "onset_of_direct_absorption_at_1_per_μm_eV": 5.34, "onset_above_band_gap_eV": 0.16, "onset_of_direct_absorption_at_10_per_μm_eV": 5.52, "direct_absorption_at_589_nm_per_μm": 0, "efficiency_of_an_ideal_solar_cell_0.5_μm_thick_by_direct_absorption_percent": 0.0}, "ground_state": {"method": "r²SCAN+rVV10", "program": "our DFT code", "energy_above_hull_meV_per_atom": 0, "magnetic_order_without_4f_moments": "none"}, "notes_on_the_results": {"notes": ["Every transition is moved up by 0.72 eV, which makes the least direct gap 5.19 eV, as in HSE06. That is also its band gap.", "The transition across r²SCAN+rVV10's least direct gap, at Γ, is forbidden or nearly so: its Kane energy 2|p|²/m is under 0.01 eV. The first transition at that point whose mean Kane energy is 1 eV or more lies 0.24 eV higher.", "Up to 12 eV, the mean ε₂, smoothed by 0.1 eV, has peaks of 4.4 at 5.8 eV and 6.2 at 8.4 eV."]}, "run_times": {"this_property": ["Our DFT code, HSE06 single point with band energies (10 atoms, 16 k-points, bands at 2 k-points): 44 s on 16 vCPUs (Intel Xeon).", "Our DFT code, r²SCAN+rVV10 single point with independent-particle optics (10 atoms, 4×4×4 k-mesh, 101 bands, k·p interpolation between the k-points): 26 s on 4 vCPUs (Intel Xeon).", "Our DFT code, r²SCAN+rVV10 single point with independent-particle optics (10 atoms, 4×4×4 k-mesh, 1 k-point for the optics, 33 empty bands): 14 s on 4 vCPUs (Intel Xeon).", "Together these used 14 vCPU-minutes."]}}